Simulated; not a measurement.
{"series": "A molecule breaks one of a surface atom's bonds (the etchant: HF; the proton's relay: none; the surface: Si(100)-(2×1), with one H on each dimer atom; the site: 1; the atom's end groups: F; the atom's bonds to the solid: 3; the atom's replaced neighbours: 3 Ge; the kind of bond: one to the solid)", "what_changes": "the bond", "about": "These values are gathered from the members' own records, and the series may have further members that aren't given here. A pair of members is compared in the methods that have both. The methods disagree on it if two put it in opposite orders, each by more than any stated margin, and it's otherwise too close to tell if one is within that margin. Signs are counted likewise. A percentage is null where the mean size is within the margin. Agreement between methods doesn't show that they're right.", "quantities": [{"quantity": "the barrier from the lowest earlier minimum on the surface to the saddle, in eV", "methods_and_checks": ["Plane-wave PAW DFT on slabs in the DFT code, with no zero-point terms. A learned potential proposed the structures, r²SCAN+rVV10 converged them, and any other method is a single point on those. Where 17 saddles from the same search were set against experiments, mostly for small molecules on silicon and metals, r²SCAN+rVV10's energy from the gas was off by 0.38 eV on average (70% of their mean size), and too low in 16. Against seven measured activation energies of eliminations from silanes, halodisilanes and germanes in the gas, r²SCAN+rVV10 with zero-point terms was off by 0.18 eV on average (8%), and missed our mark on the changes between like reactions (0.28 eV off, or about 100% of their mean size). On those molecules ωB97M-V (7%) and CCSD(T) (5%) met our marks. The highest step of one atom's removal didn't predict the measured activation energies of eight whole etches of Si and SiO₂, and missed our mark. Three of those, all by halogens or their atoms, had a stage for which no path to a stable product was found, and the other five were off by 0.8 eV on average (about 80%). RPBE has no dispersion term, so can put a state that dispersion binds, as it does a large adsorbed molecule, far too high. The methods' agreement is therefore also counted without it."], "members": [{"member": "to *Ge (a back bond)", "note": "Its own record lists a doubt.", "r²SCAN+rVV10": 1.47, "HSE06-D3(BJ)": 1.63, "rev-vdW-DF2": 1.42, "RPBE": 1.52, "ωB97M-V": 1.68}, {"member": "to *GeH (a dimer bond)", "note": "Its own record lists a doubt.", "r²SCAN+rVV10": 1.37, "HSE06-D3(BJ)": 1.48, "rev-vdW-DF2": 1.3, "RPBE": 1.39, "ωB97M-V": 1.52}], "agreement": {"margin": 0.03, "all methods but RPBE": {"on_each_member's_sign": {"agree": 2, "disagree": 0}, "on_each_pair's_order": {"agree": 1, "disagree": 0}}, "all methods": {"on_each_member's_sign": {"agree": 2, "disagree": 0}, "on_each_pair's_order": {"agree": 1, "disagree": 0}}, "HSE06-D3(BJ) against r²SCAN+rVV10": {"on_each_member's_sign": {"agree": 2, "disagree": 0}, "on_each_pair's_order": {"agree": 1, "disagree": 0}, "mean_difference": 0.135, "mean_absolute_difference_as_percent_of_the_mean_size": 9.5, "mean_absolute_difference_in_changes_between_members_as_percent_of_their_mean_size": 50.0}, "rev-vdW-DF2 against r²SCAN+rVV10": {"on_each_member's_sign": {"agree": 2, "disagree": 0}, "on_each_pair's_order": {"agree": 1, "disagree": 0}, "mean_difference": -0.06, "mean_absolute_difference_as_percent_of_the_mean_size": 4.2, "mean_absolute_difference_in_changes_between_members_as_percent_of_their_mean_size": 20.0}, "ωB97M-V against r²SCAN+rVV10": {"on_each_member's_sign": {"agree": 2, "disagree": 0}, "on_each_pair's_order": {"agree": 1, "disagree": 0}, "mean_difference": 0.18, "mean_absolute_difference_as_percent_of_the_mean_size": 12.7, "mean_absolute_difference_in_changes_between_members_as_percent_of_their_mean_size": 60.0}, "RPBE against r²SCAN+rVV10": {"on_each_member's_sign": {"agree": 2, "disagree": 0}, "on_each_pair's_order": {"agree": 1, "disagree": 0}, "mean_difference": 0.035, "mean_absolute_difference_as_percent_of_the_mean_size": 2.5, "mean_absolute_difference_in_changes_between_members_as_percent_of_their_mean_size": 30.0}}}, {"quantity": "the largest rise on the whole way from the reactants to the products, any desorption included, in eV", "methods_and_checks": ["Plane-wave PAW DFT on slabs in the DFT code, with no zero-point terms. A learned potential proposed the structures, r²SCAN+rVV10 converged them, and any other method is a single point on those. Where 17 saddles from the same search were set against experiments, mostly for small molecules on silicon and metals, r²SCAN+rVV10's energy from the gas was off by 0.38 eV on average (70% of their mean size), and too low in 16. Against seven measured activation energies of eliminations from silanes, halodisilanes and germanes in the gas, r²SCAN+rVV10 with zero-point terms was off by 0.18 eV on average (8%), and missed our mark on the changes between like reactions (0.28 eV off, or about 100% of their mean size). On those molecules ωB97M-V (7%) and CCSD(T) (5%) met our marks. The highest step of one atom's removal didn't predict the measured activation energies of eight whole etches of Si and SiO₂, and missed our mark. Three of those, all by halogens or their atoms, had a stage for which no path to a stable product was found, and the other five were off by 0.8 eV on average (about 80%). RPBE has no dispersion term, so can put a state that dispersion binds, as it does a large adsorbed molecule, far too high. The methods' agreement is therefore also counted without it."], "members": [{"member": "to *Ge (a back bond)", "note": "Its own record lists a doubt.", "r²SCAN+rVV10": 1.47, "HSE06-D3(BJ)": 1.63, "rev-vdW-DF2": 1.42, "RPBE": 1.52, "ωB97M-V": 1.68}, {"member": "to *GeH (a dimer bond)", "note": "Its own record lists a doubt.", "r²SCAN+rVV10": 1.37, "HSE06-D3(BJ)": 1.48, "rev-vdW-DF2": 1.3, "RPBE": 1.39, "ωB97M-V": 1.52}], "agreement": {"margin": 0.03, "all methods but RPBE": {"on_each_member's_sign": {"agree": 2, "disagree": 0}, "on_each_pair's_order": {"agree": 1, "disagree": 0}}, "all methods": {"on_each_member's_sign": {"agree": 2, "disagree": 0}, "on_each_pair's_order": {"agree": 1, "disagree": 0}}, "HSE06-D3(BJ) against r²SCAN+rVV10": {"on_each_member's_sign": {"agree": 2, "disagree": 0}, "on_each_pair's_order": {"agree": 1, "disagree": 0}, "mean_difference": 0.135, "mean_absolute_difference_as_percent_of_the_mean_size": 9.5, "mean_absolute_difference_in_changes_between_members_as_percent_of_their_mean_size": 50.0}, "rev-vdW-DF2 against r²SCAN+rVV10": {"on_each_member's_sign": {"agree": 2, "disagree": 0}, "on_each_pair's_order": {"agree": 1, "disagree": 0}, "mean_difference": -0.06, "mean_absolute_difference_as_percent_of_the_mean_size": 4.2, "mean_absolute_difference_in_changes_between_members_as_percent_of_their_mean_size": 20.0}, "ωB97M-V against r²SCAN+rVV10": {"on_each_member's_sign": {"agree": 2, "disagree": 0}, "on_each_pair's_order": {"agree": 1, "disagree": 0}, "mean_difference": 0.18, "mean_absolute_difference_as_percent_of_the_mean_size": 12.7, "mean_absolute_difference_in_changes_between_members_as_percent_of_their_mean_size": 60.0}, "RPBE against r²SCAN+rVV10": {"on_each_member's_sign": {"agree": 2, "disagree": 0}, "on_each_pair's_order": {"agree": 1, "disagree": 0}, "mean_difference": 0.035, "mean_absolute_difference_as_percent_of_the_mean_size": 2.5, "mean_absolute_difference_in_changes_between_members_as_percent_of_their_mean_size": 30.0}}}, {"quantity": "the saddle's energy from the gas, in eV", "methods_and_checks": ["Plane-wave PAW DFT on slabs in the DFT code, with no zero-point terms. A learned potential proposed the structures, r²SCAN+rVV10 converged them, and any other method is a single point on those. Where 17 saddles from the same search were set against experiments, mostly for small molecules on silicon and metals, r²SCAN+rVV10's energy from the gas was off by 0.38 eV on average (70% of their mean size), and too low in 16. Against seven measured activation energies of eliminations from silanes, halodisilanes and germanes in the gas, r²SCAN+rVV10 with zero-point terms was off by 0.18 eV on average (8%), and missed our mark on the changes between like reactions (0.28 eV off, or about 100% of their mean size). On those molecules ωB97M-V (7%) and CCSD(T) (5%) met our marks. The highest step of one atom's removal didn't predict the measured activation energies of eight whole etches of Si and SiO₂, and missed our mark. Three of those, all by halogens or their atoms, had a stage for which no path to a stable product was found, and the other five were off by 0.8 eV on average (about 80%). RPBE has no dispersion term, so can put a state that dispersion binds, as it does a large adsorbed molecule, far too high. The methods' agreement is therefore also counted without it."], "members": [{"member": "to *Ge (a back bond)", "note": "Its own record lists a doubt.", "r²SCAN+rVV10": 1.1, "HSE06-D3(BJ)": 1.31, "rev-vdW-DF2": 1.09, "RPBE": 1.46, "ωB97M-V": 1.32}, {"member": "to *GeH (a dimer bond)", "note": "Its own record lists a doubt.", "r²SCAN+rVV10": 1.0, "HSE06-D3(BJ)": 1.17, "rev-vdW-DF2": 0.98, "RPBE": 1.33, "ωB97M-V": 1.16}], "agreement": {"margin": 0.03, "all methods but RPBE": {"on_each_member's_sign": {"agree": 2, "disagree": 0}, "on_each_pair's_order": {"agree": 1, "disagree": 0}}, "all methods": {"on_each_member's_sign": {"agree": 2, "disagree": 0}, "on_each_pair's_order": {"agree": 1, "disagree": 0}}, "HSE06-D3(BJ) against r²SCAN+rVV10": {"on_each_member's_sign": {"agree": 2, "disagree": 0}, "on_each_pair's_order": {"agree": 1, "disagree": 0}, "mean_difference": 0.19, "mean_absolute_difference_as_percent_of_the_mean_size": 18.1, "mean_absolute_difference_in_changes_between_members_as_percent_of_their_mean_size": 40.0}, "rev-vdW-DF2 against r²SCAN+rVV10": {"on_each_member's_sign": {"agree": 2, "disagree": 0}, "on_each_pair's_order": {"agree": 1, "disagree": 0}, "mean_difference": -0.015, "mean_absolute_difference_as_percent_of_the_mean_size": 1.4, "mean_absolute_difference_in_changes_between_members_as_percent_of_their_mean_size": 10.0}, "ωB97M-V against r²SCAN+rVV10": {"on_each_member's_sign": {"agree": 2, "disagree": 0}, "on_each_pair's_order": {"agree": 1, "disagree": 0}, "mean_difference": 0.19, "mean_absolute_difference_as_percent_of_the_mean_size": 18.1, "mean_absolute_difference_in_changes_between_members_as_percent_of_their_mean_size": 60.0}, "RPBE against r²SCAN+rVV10": {"on_each_member's_sign": {"agree": 2, "disagree": 0}, "on_each_pair's_order": {"agree": 1, "disagree": 0}, "mean_difference": 0.345, "mean_absolute_difference_as_percent_of_the_mean_size": 32.9, "mean_absolute_difference_in_changes_between_members_as_percent_of_their_mean_size": 30.0}}}, {"quantity": "the adsorption energy, in eV", "methods_and_checks": ["Plane-wave PAW DFT on slabs in the DFT code, with no zero-point terms. A learned potential proposed the structures, r²SCAN+rVV10 converged them, and any other method is a single point on those. Where 17 saddles from the same search were set against experiments, mostly for small molecules on silicon and metals, r²SCAN+rVV10's energy from the gas was off by 0.38 eV on average (70% of their mean size), and too low in 16. Against seven measured activation energies of eliminations from silanes, halodisilanes and germanes in the gas, r²SCAN+rVV10 with zero-point terms was off by 0.18 eV on average (8%), and missed our mark on the changes between like reactions (0.28 eV off, or about 100% of their mean size). On those molecules ωB97M-V (7%) and CCSD(T) (5%) met our marks. The highest step of one atom's removal didn't predict the measured activation energies of eight whole etches of Si and SiO₂, and missed our mark. Three of those, all by halogens or their atoms, had a stage for which no path to a stable product was found, and the other five were off by 0.8 eV on average (about 80%). RPBE has no dispersion term, so can put a state that dispersion binds, as it does a large adsorbed molecule, far too high. The methods' agreement is therefore also counted without it."], "members": [{"member": "to *Ge (a back bond)", "note": "Its own record lists a doubt.", "r²SCAN+rVV10": -0.37, "HSE06-D3(BJ)": -0.31, "rev-vdW-DF2": -0.32, "RPBE": -0.06, "ωB97M-V": -0.36}, {"member": "to *GeH (a dimer bond)", "note": "Its own record lists a doubt.", "r²SCAN+rVV10": -0.37, "HSE06-D3(BJ)": -0.31, "rev-vdW-DF2": -0.32, "RPBE": -0.06, "ωB97M-V": -0.36}], "agreement": {"margin": 0.03, "all methods but RPBE": {"on_each_member's_sign": {"agree": 2, "disagree": 0}, "on_each_pair's_order": {"agree": 0, "disagree": 0, "too_close_to_tell": 1}}, "all methods": {"on_each_member's_sign": {"agree": 2, "disagree": 0}, "on_each_pair's_order": {"agree": 0, "disagree": 0, "too_close_to_tell": 1}}, "HSE06-D3(BJ) against r²SCAN+rVV10": {"on_each_member's_sign": {"agree": 2, "disagree": 0}, "on_each_pair's_order": {"agree": 0, "disagree": 0, "too_close_to_tell": 1}, "mean_difference": 0.06, "mean_absolute_difference_as_percent_of_the_mean_size": 16.2, "mean_absolute_difference_in_changes_between_members_as_percent_of_their_mean_size": null}, "rev-vdW-DF2 against r²SCAN+rVV10": {"on_each_member's_sign": {"agree": 2, "disagree": 0}, "on_each_pair's_order": {"agree": 0, "disagree": 0, "too_close_to_tell": 1}, "mean_difference": 0.05, "mean_absolute_difference_as_percent_of_the_mean_size": 13.5, "mean_absolute_difference_in_changes_between_members_as_percent_of_their_mean_size": null}, "ωB97M-V against r²SCAN+rVV10": {"on_each_member's_sign": {"agree": 2, "disagree": 0}, "on_each_pair's_order": {"agree": 0, "disagree": 0, "too_close_to_tell": 1}, "mean_difference": 0.01, "mean_absolute_difference_as_percent_of_the_mean_size": 2.7, "mean_absolute_difference_in_changes_between_members_as_percent_of_their_mean_size": null}, "RPBE against r²SCAN+rVV10": {"on_each_member's_sign": {"agree": 2, "disagree": 0}, "on_each_pair's_order": {"agree": 0, "disagree": 0, "too_close_to_tell": 1}, "mean_difference": 0.31, "mean_absolute_difference_as_percent_of_the_mean_size": 83.8, "mean_absolute_difference_in_changes_between_members_as_percent_of_their_mean_size": null}}}, {"quantity": "the reaction energy, in eV", "methods_and_checks": ["Plane-wave PAW DFT on slabs in the DFT code, with no zero-point terms. A learned potential proposed the structures, r²SCAN+rVV10 converged them, and any other method is a single point on those. Where 17 saddles from the same search were set against experiments, mostly for small molecules on silicon and metals, r²SCAN+rVV10's energy from the gas was off by 0.38 eV on average (70% of their mean size), and too low in 16. Against seven measured activation energies of eliminations from silanes, halodisilanes and germanes in the gas, r²SCAN+rVV10 with zero-point terms was off by 0.18 eV on average (8%), and missed our mark on the changes between like reactions (0.28 eV off, or about 100% of their mean size). On those molecules ωB97M-V (7%) and CCSD(T) (5%) met our marks. The highest step of one atom's removal didn't predict the measured activation energies of eight whole etches of Si and SiO₂, and missed our mark. Three of those, all by halogens or their atoms, had a stage for which no path to a stable product was found, and the other five were off by 0.8 eV on average (about 80%). RPBE has no dispersion term, so can put a state that dispersion binds, as it does a large adsorbed molecule, far too high. The methods' agreement is therefore also counted without it."], "members": [{"member": "to *Ge (a back bond)", "note": "Its own record lists a doubt.", "r²SCAN+rVV10": -0.76, "HSE06-D3(BJ)": -0.53, "rev-vdW-DF2": -0.63, "RPBE": -0.24, "ωB97M-V": -0.73}, {"member": "to *GeH (a dimer bond)", "note": "Its own record lists a doubt.", "r²SCAN+rVV10": -1.45, "HSE06-D3(BJ)": -1.25, "rev-vdW-DF2": -1.28, "RPBE": -0.83, "ωB97M-V": -1.48}], "agreement": {"margin": 0.03, "all methods but RPBE": {"on_each_member's_sign": {"agree": 2, "disagree": 0}, "on_each_pair's_order": {"agree": 1, "disagree": 0}}, "all methods": {"on_each_member's_sign": {"agree": 2, "disagree": 0}, "on_each_pair's_order": {"agree": 1, "disagree": 0}}, "HSE06-D3(BJ) against r²SCAN+rVV10": {"on_each_member's_sign": {"agree": 2, "disagree": 0}, "on_each_pair's_order": {"agree": 1, "disagree": 0}, "mean_difference": 0.215, "mean_absolute_difference_as_percent_of_the_mean_size": 19.5, "mean_absolute_difference_in_changes_between_members_as_percent_of_their_mean_size": 4.3}, "rev-vdW-DF2 against r²SCAN+rVV10": {"on_each_member's_sign": {"agree": 2, "disagree": 0}, "on_each_pair's_order": {"agree": 1, "disagree": 0}, "mean_difference": 0.15, "mean_absolute_difference_as_percent_of_the_mean_size": 13.6, "mean_absolute_difference_in_changes_between_members_as_percent_of_their_mean_size": 5.8}, "ωB97M-V against r²SCAN+rVV10": {"on_each_member's_sign": {"agree": 2, "disagree": 0}, "on_each_pair's_order": {"agree": 1, "disagree": 0}, "mean_difference": 0.0, "mean_absolute_difference_as_percent_of_the_mean_size": 2.7, "mean_absolute_difference_in_changes_between_members_as_percent_of_their_mean_size": 8.7}, "RPBE against r²SCAN+rVV10": {"on_each_member's_sign": {"agree": 2, "disagree": 0}, "on_each_pair's_order": {"agree": 1, "disagree": 0}, "mean_difference": 0.57, "mean_absolute_difference_as_percent_of_the_mean_size": 51.6, "mean_absolute_difference_in_changes_between_members_as_percent_of_their_mean_size": 14.5}}}]}